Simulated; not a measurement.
{"formula": "Sc3ZrZn4", "space_group": "P4/mmm", "property": "Bader charges", "method": {"name": "r²SCAN, with Bader's analysis of the density", "program": "our DFT code", "known_error": "In our tests on over 100 crystals, our DFT code's and VASP's mean charges of an element differed by 0.01 e in the median, and by about 0.3 e at most, in perchlorates, where our DFT code's match a calculation with all the electrons."}, "notes": ["Sites are numbered by element in the order of the structure's list, and are given only where an element's atoms differ by 0.05 e or more.", "A Bader charge is not an oxidation state: in a salt it's usually smaller, and in an alloy it also counts how the atoms share the space.", "Our own script averages the atoms' charges, and gives any maximum of the density on a bond between two like atoms of a non-metal or metalloid to those atoms.", "Electrons between the atoms, as in an electride, count as an atom's unless the density has a maximum there."], "caution": "The crystal's structure or ground state is in some doubt; see the notes after the results.", "structure": {"cell": {"a": 3.32, "c": 13.382}, "sites": [["Sc", "1a", 0, 0, 0], ["Sc", "2g", 0, 0, 0.2504], ["Zr", "1b", 0, 0, 0.5], ["Zn", "2h", 0.5, 0.5, 0.1271], ["Zn", "2h", 0.5, 0.5, 0.3727]], "relaxed_in": "r²SCAN", "starting_structure": "a calculated one from the Alexandria database"}, "values": {"mean_charges_e": {"Sc": 1.45, "Zr": 1.08, "Zn": -1.36}, "charges_of_unlike_sites_e": {"Zn1": -1.46, "Zn2": -1.25}, "mean_basin_volumes_Å3": {"Sc": 12.2, "Zr": 17.4, "Zn": 23.4}}, "ground_state": {"method": "r²SCAN", "program": "our DFT code", "energy_above_hull_meV_per_atom": 5, "magnetic_order": "ferromagnetic", "kind_of_order_is_decided_in_this_method": false}, "notes_on_the_results": {"notes": ["The remaining notes are on the crystal's structure and ground state.", "The magnetic order is undecided, since the lowest states are too close to rank with confidence. DFT often gives a metal weak moments that the real one lacks, so this one's may not be real."]}, "run_times": {"this_property": ["Our DFT code, r²SCAN single point with Bader charges (8 atoms, 676 k-points, spin-polarised): 90 s on 4 vCPUs (AMD EPYC)."]}}